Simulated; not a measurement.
{"formula": "Cs2SiSe4", "space_group": "C2/m", "property": "lattice thermal conductivity", "of": {"temperature_K": 600}, "method": {"name": "the phonons' Boltzmann equation with three-phonon, four-phonon and isotope scattering, and wave-like tunnelling between branches, on forces from r²SCAN+rVV10", "program": "The DFT code, phono3py 4.13 and FourPhonon 1.3, with our own scripts for the force constants", "known_error": "In our tests near 300 K, some in PBEsol, crystals that were too anharmonic for this method or had imaginary modes came out at 0.3 to 4 times the measured value."}, "notes": ["An element's sites are numbered in the order in which the structure lists them.", "Wavevectors q are in the reciprocal axes of the conventional cell.", "The remaining notes are on the crystal's structure and ground state.", "The gap in r²SCAN+rVV10 is typically 20 to 30% too narrow, by our tests."], "caution": "Some of these results are doubtful; see the notes after them.", "structure": {"cell": {"a": 15.162, "b": 7.577, "c": 10.027, "beta": 121.97}, "sites": [["Cs", "4i", 0.0878, 0, 0.3522], ["Cs", "4i", 0.3407, 0, 0.2186], ["Si", "4i", 0.3435, 0, 0.7997], ["Se", "4i", 0.1869, 0, 0.7687], ["Se", "4i", 0.3731, 0, 0.6072], ["Se", "8j", 0.0887, 0.2554, 0.0361]], "relaxed_in": "r²SCAN+rVV10", "starting_structure": "a measured one from the Crystallography Open Database"}, "values": {"conductivity_W_per_m_K": null}, "ground_state": {"method": "r²SCAN+rVV10", "program": "dft", "energy_above_hull_meV_per_atom": 0, "magnetic_order": "none"}, "notes_on_the_results": {"notes": ["The conductivity isn't settled, since in displacements as large as thermal motion's at 600 K the cubic forces are 30.8% of the harmonic ones, and we trust force constants of the lattice at rest only up to 30%. The fitted force constants give no imaginary phonon.", "Its phonons' widths are on average 8.9% of their frequencies, where we trust this perturbation theory only up to 8%. Without four-phonon scattering, whose calculated rates are unsure once they are so high, the mean width would be 4.8%. The solution itself came to 0.33 W/(m K), as a mean over directions. That and the figures below may be far off, and count as no values. In our tests, crystals that were too anharmonic mostly came out at 0.4 to 0.9 times their measured conductivities, but CuI at 4 times. The force constants were fitted to the forces in 100 randomly displaced supercells, with Born charges found by perturbation theory with r²SCAN.", "By direction, the solution came to 0.33 W/(m K) along a, 0.34 along b and 0.29 along c, and its principal values are 0.29, 0.34 and 0.35. The lowest lies along c.", "The heat capacity is 1.17 MJ/(m³ K). In displacements as large as classical thermal motion's, the cubic forces are 31% of the harmonic ones. The strongest bonds set that figure, which says little of a loosely held atom. Over all the modes, most of which carry little heat, the phonons' widths are on average 8.9% of their frequencies, and would be 4.8% without four-phonon scattering. Four-phonon collisions make 17% of the scattering of those that carry the heat.", "Half of the heat is carried by phonons below 21 cm⁻¹, and nine tenths below 47, in a spectrum that reaches 516 and whose widest gap runs from 254 to 368. Half is carried by free paths of over 6.1 nm, in modes that hold 0.96% of the heat capacity. Half is carried by phonons that are faster than 1.3 km/s, and half by those that live longer than 3.7 ps. These medians follow whichever modes still carry the heat, so more scattering can raise them.", "By frequency, in steps of 10 cm⁻¹ from zero, the shares of the heat are 14, 34, 24, 13, 7, 3 and 2%, with 4% above 70. By branch, counted from the lowest at each wavevector, the first 6 carry 32, 25, 22, 5, 3 and 2%, and the other 36 together 11%.", "These are the 8 modes with the largest shares of the heat on this mesh of 630 wavevectors, each with its number of equivalent wavevectors, its frequency, speed and lifetime, and their joint share: branch 3 at q = (1/5, 1/9, −1/7), ×4, 17 cm⁻¹, 2.3 km/s, 10 ps, 2.2%; branch 2 at q = (0, 1/9, 0), ×2, 6 cm⁻¹, 1.2 km/s, 53 ps, 2.0%; branch 3 at q = (1/5, 0, −1/7), ×2, 14 cm⁻¹, 2.6 km/s, 12 ps, 1.9%; branch 1 at q = (1/5, 0, −1/7), ×2, 6 cm⁻¹, 1.2 km/s, 56 ps, 1.8%; branch 3 at q = (0, 1/9, 1/7), ×4, 18 cm⁻¹, 2.3 km/s, 8.4 ps, 1.8%; branch 1 at q = (0, 0, 1/7), ×2, 6 cm⁻¹, 1.1 km/s, 64 ps, 1.8%; branch 2 at q = (1/5, 0, 0), ×2, 7 cm⁻¹, 1.4 km/s, 33 ps, 1.6%; branch 3 at q = (0, 1/9, 0), ×2, 14 cm⁻¹, 2.7 km/s, 9.2 ps, 1.6%. The modes nearest Γ also stand for the longer waves that the mesh misses, so their shares, and those of the lowest frequencies, depend on the mesh. The four-phonon rates are sampled at random, so the lifetime and share of a mode that is scattered mostly that way can be far off.", "It would be 16% higher without four-phonon scattering, the same with one isotope of each element, and the same by relaxation times, which treat every collision as resisting the flow. Tunnelling between modes gives 37% of it, or 0.12 W/(m K), which is left out of the shares of the heat above. Our own correction for the longest sound waves, which phono3py's mesh samples poorly, gives 8% of the conductivity. In grains of 100 nm, whose walls scatter every phonon, it is 0.30 W/(m K), or 91% as much. That includes 0.12 W/(m K) of tunnelling, which was calculated again with the walls' scattering added to the modes' widths. Of the heat in those grains, tunnelling aside, half is carried below 23 cm⁻¹ and nine tenths below 50, and the lowest three branches carry 77%. With tunnelling, the conductivity within such a grain is 0.31 W/(m K) along a, 0.31 along b and 0.26 along c. Tunnelling isn't calculated again for the mean values without four-phonon scattering and with one isotope of each element, but is held at 0.12 W/(m K).", "By the fitted force constants, the lowest optical mode at Γ is 31 cm⁻¹, moving the atoms mostly along b, with 64% of its kinetic energy on Se (27% on Se3 and 21% on Se2) and 31% on Cs (26% on Cs1); and the lowest mode of the waves that double the cell, at q = (0, 0, 1/2), is 17 cm⁻¹, moving the atoms mostly along b, with 53% of its kinetic energy on Se (28% on Se3 and 15% on Se1) and 42% on Cs (26% on Cs2 and 17% on Cs1). Under 40 cm⁻¹ the fit can be off by tens of cm⁻¹, and can hide a weak instability. A mode can be low because its atoms are heavy, so these shares needn't show which atom is held most loosely.", "At 600 K its phonons are strongly damped. Heat then also shifts their frequencies, which is left out, and can change the value by a third or more.", "A separate calculation of its harmonic spectrum, by frozen waves, found no imaginary mode at its own wavevectors."]}, "run_times": {"this_property": ["Drawing of randomly displaced supercells: 1 s on 4 vCPUs (Intel Xeon).", "r²SCAN+rVV10 single point, 104 runs: from 10 s (42 atoms, 4 k-points) to 44 s (70 atoms, 9 k-points) on 16 vCPUs, summing to 37 min.", "r²SCAN DFPT permittivity and Born charges with their ground state (14 atoms, 36 k-points, further k-points of its own for the field's response): 46 s on 16 vCPUs (AMD EPYC).", "phono3py and FourPhonon, phonon Boltzmann transport with three-phonon scattering and randomly sampled four-phonon processes, after a fit of force constants to given forces (14 atoms, 630 three-phonon q-points): 6.5 min on 16 vCPUs (AMD EPYC).", "Together these used 12 vCPU-hours."]}}